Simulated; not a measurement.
{"material": "amorphous Sn₇₃W₁₉In₈ oxide", "family": "amorphous oxide semiconductors", "design": {"base": "Sn", "second": "W", "second_percent": 19, "third": "In", "third_percent": 8, "fourth": null, "fourth_percent": 0}, "nominal_atomic_percent": {"In": 2.54, "O": 68.25, "Sn": 23.17, "W": 6.03}, "method": "One cell of this glass, which learned potentials quenched from the melt and DFT then relaxed. One cell's values scatter about the glass's. Springs kept the hot anions from pairing. So fast a quench leaves more disorder than a real glass has, and the composition may really crystallise or unmix. VASP then calculated the cells in r²SCAN+rVV10 at one k-point, without spin. A cell counts as relaxed if no force is over 0.15 eV/Å. A learned potential proposes how the ions follow a strain or a field, and directions in which it slides are pinned. That can leave one cell's modulus a fifth too high. The moduli are Voigt's averages, an upper bound. Neighbours are counted within 1.32 times the cation's usual distance to its three nearest anions, and their means are over the cations. The mean bond length averages each kind of bond's median. The formation energy is from the elements' crystals and molecules, whose runs had their own cutoff and k-meshes, with no correction. The electrons' responses are plain r²SCAN's. ε∞ is from our DFT code, by perturbation theory on a 3×3×3 mesh, with the cells as VASP had relaxed them. The ions' part of κ is VASP's, with Born charges from a finite field at one k-point. The spectrum is VASP's, of independent electrons on a 3×3×3 mesh, with the empty bands raised by HSE06's shift. Tauc's line is fitted where α is 30,000 to 200,000 per cm, and no gap is given where it ends well below the cells' lowest transitions. The index is at 633 nm, from our DFT code's ε∞, with that spectrum's dispersion.", "check_against_measurements": {"summary": "Against measurements on dense films and bulk glasses of oxides and oxynitrides, this method's mean error, and its root-mean-square error in a change, were: density 1% low and 5% (45 cases); Young's modulus 18% low and 21% (29 cases); index 1% high and 3% (34 cases); dielectric constant κ 3% low and 37% (76 cases); Tauc gap 13% low and 23% (31 cases, and 1 with no value). Over amorphous materials of all sorts, they were 1% high and 2% for 50 bond lengths, and 1% high and 13% for 53 coordination numbers. No formation energy or thermal conductivity was compared. Those cases had ε∞ from VASP's finite field at one k-point, so the index and κ with our DFT code's ε∞ haven't been compared with measurements.", "properties": {"density": {"bar": "met", "least_change_taken_as_resolved": "12%"}, "Young's modulus": {"bar": "missed, with an error in a change of 21% (23% among films), against a bar of 11% and 64% for predicting no change", "least_change_taken_as_resolved": "26%"}, "refractive index": {"bar": "missed, with an error in a change of 4.1% among films, against a bar of 3.5% and 19% for predicting no change", "least_change_taken_as_resolved": "7%"}, "dielectric constant κ": {"bar": "missed, with an error in a change of 37% (45% among films), against a bar of 15% and 90% for predicting no change", "least_change_taken_as_resolved": "57%"}, "mean bond length": {"bar": "missed, with an error in a change of 2.7% among films, against a bar of 2% and 22% for predicting no change", "least_change_taken_as_resolved": "4%"}, "mean coordination number": {"bar": "missed, with an error in a change of 13% (15% among films), against a bar of 10% and 69% for predicting no change", "least_change_taken_as_resolved": "17%"}}}, "atoms_in_the_cell": {"In": 2, "O": 67, "Sn": 23, "W": 6}, "density_g_per_cm3": 6.12, "youngs_modulus_gpa": 94.113, "mean_coordination": 5.548, "mean_bond_length_angstrom": 2.025, "formation_energy_ev_per_atom": -1.822, "static_dielectric_constant": 11.958, "refractive_index": 2.027, "tauc_gap_ev": 3.146, "bulk_modulus_gpa": 74.069, "shear_modulus_gpa": 36.528, "electronic_dielectric_constant": 3.922, "hse06_gap_between_levels_at_gamma_ev": 2.788, "failures": [], "structure_from_the_learned_potential": {"cubic_cell_side_angstrom": 11.238, "positions_angstrom": {"In": [[7.152, 9.859, 8.148], [6.76, 2.312, 2.922]], "O": [[7.692, 1.295, 10.769], [10.848, 1.856, 0.125], [8.225, 3.72, 2.168], [2.493, 0.961, 0.12], [1.025, 0.276, 9.126], [4.354, 4.18, 8.365], [8.723, 6.479, 1.937], [7.927, 1.867, 4.552], [5.254, 3.501, 3.729], [3.52, 3.978, 5.585], [7.649, 9.478, 10.177], [6.178, 3.751, 6.503], [5.241, 9.261, 3.853], [10.85, 8.161, 9.181], [7.05, 10.393, 6.02], [4.801, 0.755, 3.475], [1.489, 3.999, 0.568], [11.058, 6.452, 6.836], [5.294, 8.813, 8.006], [8.678, 6.74, 10.506], [9.418, 7.285, 4.387], [7.365, 5.108, 4.6], [10.697, 1.018, 6.085], [2.425, 5.747, 7.508], [8.646, 5.125, 7.413], [7.783, 0.669, 2.089], [1.819, 3.03, 9.274], [0.132, 10.727, 1.817], [10.045, 2.947, 8.871], [6.012, 6.384, 9.231], [0.205, 5.219, 9.11], [10.521, 9.536, 6.51], [3.181, 8.097, 1.924], [6.552, 0.653, 8.327], [2.847, 2.454, 2.552], [6.094, 8.127, 1.372], [9.866, 4.443, 0.114], [10.273, 10.365, 10.3], [5.223, 6.459, 3.401], [10.041, 3.707, 5.519], [0.783, 8.457, 3.293], [3.392, 1.819, 7.54], [6.87, 4.677, 0.084], [2.662, 10.617, 2.497], [1.647, 9.577, 0.12], [8.743, 9.711, 1.304], [0.305, 5.54, 2.435], [3.76, 10.047, 6.254], [1.925, 1.476, 5.015], [3.625, 10.643, 9.105], [10.943, 8.018, 1.019], [5.193, 10.778, 0.789], [8.23, 7.972, 7.562], [4.707, 1.991, 9.786], [3.037, 5.282, 2.584], [7.023, 3.195, 9.006], [9.105, 11.067, 8.01], [0.841, 3.323, 6.685], [1.05, 3.658, 3.976], [5.103, 1.425, 5.82], [4.985, 6.562, 6.212], [5.43, 2.326, 1.264], [10.636, 1.583, 3.51], [8.356, 2.058, 6.933], [9.212, 10.39, 4.335], [1.653, 8.998, 7.745], [3.25, 7.612, 8.881]], "Sn": [[8.755, 0.365, 5.837], [7.147, 10.734, 0.492], [3.737, 2.337, 4.441], [8.023, 3.61, 5.667], [5.394, 5.049, 5.015], [7.853, 6.36, 8.744], [9.725, 7.799, 6.2], [11.021, 10.089, 8.348], [10.545, 4.426, 7.411], [0.548, 0.169, 11.167], [2.615, 3.728, 7.429], [5.296, 10.81, 5.143], [5.458, 2.315, 7.743], [4.463, 6.155, 8.054], [3.922, 0.906, 1.584], [10.484, 7.169, 2.764], [9.581, 11.197, 2.624], [1.115, 7.007, 8.382], [6.216, 2.793, 10.776], [9.509, 8.575, 10.934], [2.849, 1.302, 9.399], [8.419, 1.636, 8.868], [0.164, 3.487, 10.356]], "W": [[0.257, 2.221, 4.979], [8.433, 4.992, 0.972], [1.672, 4.295, 2.347], [4.927, 7.997, 2.618], [3.572, 9.341, 7.935], [1.667, 9.275, 1.9]]}}, "structure_relaxed_by_dft": {"cubic_cell_side_angstrom": 11.169, "positions_angstrom": {"In": [[7.054, 9.779, 8.113], [6.706, 2.274, 2.898]], "O": [[7.622, 1.25, 10.719], [10.773, 1.848, 0.15], [8.199, 3.693, 2.204], [2.464, 0.987, 0.103], [0.995, 0.318, 9.04], [4.338, 4.206, 8.324], [8.687, 6.49, 1.924], [7.876, 1.825, 4.522], [5.227, 3.501, 3.685], [3.502, 4.001, 5.528], [7.598, 9.38, 10.111], [6.144, 3.757, 6.46], [5.21, 9.222, 3.769], [10.768, 8.118, 9.129], [7.003, 10.291, 5.981], [4.764, 0.751, 3.434], [1.508, 4.012, 0.557], [10.989, 6.413, 6.797], [5.212, 8.677, 7.988], [8.639, 6.67, 10.47], [9.346, 7.229, 4.368], [7.343, 5.111, 4.567], [10.646, 0.986, 6.075], [2.407, 5.768, 7.405], [8.591, 5.095, 7.363], [7.707, 0.612, 2.084], [1.817, 3.061, 9.218], [0.128, 10.632, 1.804], [9.997, 2.925, 8.817], [5.949, 6.338, 9.254], [0.201, 5.209, 9.079], [10.425, 9.462, 6.464], [3.202, 8.029, 1.805], [6.495, 0.649, 8.277], [2.812, 2.463, 2.528], [6.155, 8.129, 1.294], [9.791, 4.409, 0.107], [10.193, 10.314, 10.24], [5.224, 6.436, 3.317], [9.989, 3.673, 5.474], [0.852, 8.345, 3.293], [3.373, 1.84, 7.462], [6.807, 4.654, 0.133], [2.629, 10.53, 2.446], [1.641, 9.512, 0.052], [8.71, 9.594, 1.317], [0.232, 5.425, 2.415], [3.747, 10.0, 6.204], [1.932, 1.441, 4.986], [3.61, 10.61, 9.04], [10.966, 7.974, 1.034], [5.126, 10.655, 0.79], [8.126, 7.893, 7.548], [4.672, 2.001, 9.722], [2.999, 5.304, 2.615], [7.006, 3.207, 8.97], [9.029, 10.984, 7.97], [0.847, 3.291, 6.658], [1.071, 3.662, 4.01], [5.101, 1.425, 5.77], [4.988, 6.561, 6.178], [5.365, 2.291, 1.252], [10.575, 1.579, 3.478], [8.292, 2.046, 6.9], [9.164, 10.295, 4.313], [1.629, 8.955, 7.669], [3.169, 7.582, 8.906]], "Sn": [[8.704, 0.343, 5.815], [7.08, 10.585, 0.506], [3.719, 2.338, 4.421], [7.977, 3.585, 5.614], [5.369, 5.055, 4.965], [7.777, 6.27, 8.732], [9.61, 7.726, 6.188], [10.933, 10.055, 8.283], [10.487, 4.4, 7.367], [0.547, 0.165, 11.095], [2.616, 3.758, 7.372], [5.276, 10.746, 5.086], [5.434, 2.319, 7.69], [4.433, 6.186, 8.023], [3.871, 0.874, 1.56], [10.456, 7.103, 2.78], [9.525, 11.116, 2.61], [1.102, 6.964, 8.357], [6.174, 2.781, 10.719], [9.482, 8.5, 10.878], [2.818, 1.33, 9.315], [8.371, 1.618, 8.835], [0.167, 3.475, 10.31]], "W": [[0.266, 2.201, 4.959], [8.384, 4.973, 1.002], [1.688, 4.248, 2.352], [4.941, 7.969, 2.511], [3.511, 9.301, 7.883], [1.648, 9.165, 1.836]]}}, "run_times": ["r²SCAN response to a field in our DFT code, 4 runs (98 to 103 atoms): 29 to 32 s each on one H100."]}